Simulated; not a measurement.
{"material": "amorphous Zn₄₀Sn₃₉Mg₂₁ oxide", "nominal_atomic_percent": {"Mg": 8.79, "O": 58.16, "Sn": 16.32, "Zn": 16.74}, "how_its_cells_were_made": "The learned potential PET-MAD-S 1.6 cooled 6 melts of about 102 atoms (starting temperature 3300 to 3800 K) at 72 to 220 K/ps, with its pressure corrected to DFT's, to 45% of their starting temperature, and then to 300 K in a few ps. VASP, in r²SCAN+rVV10 without spin, then relaxed each glass's atoms and volume at 0 K. Springs kept the hot anions from pairing. So fast a quench leaves more disorder than a real glass has, and the composition may really crystallise or unmix.", "cell": "Number 2 of 6. One cell's values scatter about the glass's.", "atoms_in_the_cell": {"Mg": 9, "O": 60, "Sn": 17, "Zn": 17}, "structure": {"method": "A learned potential's quench, last relaxed in r²SCAN+rVV10 by our DFT code.", "cubic_cell_side_angstrom": 10.8, "positions_angstrom": {"Mg": [[2.82, 6.52, 8.81], [1.8, 9.39, 10.2], [7.17, 8.46, 10.14], [7.85, 8.6, 4.79], [1.54, 3.1, 6.19], [1.03, 1.31, 8.91], [8.32, 7.65, 1.81], [10.51, 8.02, 4.46], [10.7, 9.24, 1.77]], "O": [[5.23, 5.97, 2.16], [1.41, 2.37, 10.52], [4.71, 7.75, 4.77], [5.39, 5.07, 4.72], [10.67, 9.88, 5.56], [8.18, 0.9, 10.08], [9.1, 7.4, 5.84], [9.41, 6.36, 0.78], [8.16, 4.13, 4.63], [1.99, 1.09, 2.55], [2.61, 0.32, 8.21], [2.56, 6.61, 3.33], [6.59, 9.69, 3.5], [6.36, 8.12, 1.07], [5.61, 9.43, 9.39], [4.22, 0.64, 4.35], [0.42, 4.79, 6.15], [9.41, 4.08, 9.73], [9.25, 8.75, 3.16], [7.32, 6.9, 3.47], [6.3, 4.24, 0.12], [10.49, 10.72, 7.96], [7.79, 1.31, 2.88], [4.82, 2.08, 9.81], [1.31, 5.28, 1.23], [7.76, 10.22, 5.97], [5.72, 3.22, 2.87], [6.58, 7.65, 6.76], [8.84, 9.19, 0.54], [3.61, 7.08, 10.69], [5.22, 0.9, 1.72], [0.46, 2.81, 7.85], [0.06, 3.15, 2.5], [2.88, 9.6, 5.95], [8.38, 4.29, 2.06], [8.27, 9.02, 8.54], [1.23, 5.37, 9.34], [2.69, 3.98, 4.39], [7.26, 6.61, 9.45], [3.41, 10.25, 0.05], [3.44, 3.62, 1.43], [5.17, 0.29, 7.36], [3.77, 4.72, 9.58], [3.52, 2.72, 6.8], [1.74, 8.3, 8.6], [1.24, 9.28, 3.38], [0.95, 8.12, 0.6], [6.14, 2.24, 5.37], [9.97, 1.59, 4.85], [1.73, 1.27, 5.46], [10.11, 6.7, 8.46], [8.61, 4.96, 7.16], [10.55, 6.07, 3.7], [10.3, 0.31, 2.32], [5.87, 4.51, 7.28], [8.37, 2.07, 7.35], [0.39, 10.73, 10.44], [3.42, 6.23, 7.01], [1.33, 7.6, 5.56], [3.84, 8.9, 2.49]], "Sn": [[2.83, 8.39, 4.29], [7.35, 3.49, 6.38], [6.81, 4.9, 3.19], [0.66, 0.38, 4.01], [9.4, 10.24, 9.71], [5.6, 7.96, 2.93], [5.17, 6.33, 6.27], [2.19, 4.13, 10.64], [5.26, 2.74, 0.93], [9.31, 0.52, 6.39], [10.53, 4.66, 8.1], [8.3, 7.03, 7.72], [1.18, 9.12, 6.95], [6.04, 1.0, 3.68], [4.39, 0.23, 9.24], [3.53, 0.72, 6.25], [10.28, 5.03, 2.03]], "Zn": [[9.08, 2.62, 3.36], [2.32, 7.05, 1.44], [2.06, 2.98, 2.88], [4.48, 3.36, 5.19], [0.03, 6.87, 10.24], [4.53, 3.49, 8.32], [9.5, 5.5, 5.29], [6.55, 9.69, 7.44], [8.38, 10.39, 2.35], [4.62, 8.69, 0.21], [5.07, 5.75, 0.06], [3.51, 0.03, 2.04], [1.54, 5.71, 4.86], [3.79, 5.07, 3.09], [8.66, 2.46, 9.31], [0.51, 1.43, 1.11], [8.01, 5.16, 10.54]]}}, "density": {"method": "The volume that VASP's r²SCAN+rVV10 gave after the learned potential's quench.", "known_error": "It was 4% from the measured density (root mean square) in 45 oxide glasses and dense films.", "g_per_cm3": 5.68}, "thermal_conductivity": {"method": "Calculated by the harmonic theory of Allen and Feldman, in r²SCAN+rVV10 without spin, by our plane-wave PAW DFT code. That relaxed the cell's atoms again at its volume, to 0.003 eV/Å, and found its force constants by perturbation theory, at 500 eV and Γ. They were interpolated to 4×4×4 wavevectors, with the long-ranged forces of the Born charges. A mode's diffusivity sums its couplings to the others by the heat flux, and we gave that sum's delta function a Gaussian's standard deviation of 1.1 meV, which is four spacings of the lower half of the modes. The modes have Bose–Einstein statistics, and the structure is frozen at every temperature. Anharmonicity, the long free paths of sound waves, any electrons' heat and a film's interfaces are left out.", "known_error": "It usually reads low, and it failed its check on films. For about 55 bulk oxide glasses at room temperature, it gave a median 0.8 of the measured value, and 0.65 to 1.1 for eight in ten. About a quarter of those were measured as diffusivities, which we multiplied by our own heat capacities. For 19 oxide and nitride films the median was 0.8 too, but that range was 0.5 to 1.6, and it predicted the changes between one laboratory's films no better than assuming none. In–Zn and In–Ga–Zn oxides read 0.45 to 0.75, and no oxide of Hf or Zr could be checked. Other temperatures are nearly unchecked, and the cold values can be much lower still, as Si₃N₄'s was at 100 K.", "at_300_k_w_per_m_k": 0.847, "along_x_y_and_z_at_300_k_w_per_m_k": [0.852, 0.816, 0.874], "by_temperature_w_per_m_k": {"100 K": 0.445, "150 K": 0.603, "200 K": 0.715, "250 K": 0.793, "300 K": 0.847, "400 K": 0.913, "500 K": 0.949, "600 K": 0.97}}, "dielectric_response": {"method": "Perturbation theory in r²SCAN+rVV10 by our DFT code, on a shifted 2×2×2 mesh, with the ions' part from the harmonic modes at Γ. One soft mode can dominate that part in a cell.", "known_error": "These weren't themselves checked against measurements. In 356 oxide cells both constants were a median 2% above those of a method in VASP, whose static constant erred by about 25% against measured oxides. That one was 1.6 to 1.8 times too high for five of nine films with much La or Zr, and only 0.4 to 0.6 of the four highest measured constants, those of Nb₂O₅, SrTa₂O₆, LaLuO₃ and a bismuth borate.", "electronic_dielectric_constant": 3.97, "static_dielectric_constant": 14.5, "mean_born_charges_e": {"Mg": 2.09, "O": -2.02, "Sn": 3.86, "Zn": 2.17}}, "notes_on_the_results": {"remarks": ["1 of the 6 melts showed Bragg peaks at first, and ended amorphous only when cooled again, faster."]}, "run_times": ["r²SCAN+rVV10 relaxation, perturbation theory with a field and Allen–Feldman sums in our DFT code (103 atoms): 669 s on 16 vCPUs (AMD EPYC)."]}